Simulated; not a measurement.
{"formula": "Ca2TiO4", "space_group": "Fddd", "property": "surface energy and band edges", "of": {"face": "(1 1 1)", "termination": "Ca, with O at 0.54 Å beneath it as cut"}, "method": {"name": "r²SCAN on a slab, with HSE06 for the band edges that are marked so", "program": "dft", "known_error": "In our tests on ten faces, ionisation energies were on average 0.4 eV off in HSE06 and 0.8 in r²SCAN, and up to 1.1 and 1.7 too low (MgO), and seven faces' affinities 0.3 and 0.4 eV off on average, and up to 0.9 and 1.2; the surface energy is untested."}, "notes": ["The cut breaks 14.8 Ca–O (2.30 to 2.46 Å) bonds per nm², for the two new faces together.", "The slab is bare and stoichiometric. A learned potential (PET-OMat) chose its cut and starting positions, from which r²SCAN relaxed it, with its middle held. A reconstruction may have been missed.", "The remaining notes are on the crystal's structure and ground state.", "In a wide-gap oxide of Ti, V, Nb, Ta, Mo or W, the gap in r²SCAN is typically 0 to 15% below the measured edge of absorption, by our tests."], "caution": "The crystal's structure or ground state is in some doubt; see the notes after the results.", "structure": {"origin_choice": 2, "cell": {"a": 6.374, "b": 10.242, "c": 12.304}, "sites": [["Ca", "16f", 0.125, 0.4365, 0.125], ["Ti", "8a", 0.125, 0.125, 0.125], ["O", "32h", 0.0361, 0.2596, 0.4498]], "relaxed_in": "r²SCAN", "starting_structure": "a calculated one from the Alexandria database", "slab": {"atoms": 70, "thickness_A": 24.8, "surface_cell": {"a": 6.03, "b": 6.93, "gamma": 104.1}}}, "values": {"surface_energy_J_per_m2": 0.74, "ionisation_energy_eV": 4.55, "electron_affinity_eV": 0.34, "ionisation_energy_hse06_eV": 5.26, "electron_affinity_hse06_eV": -0.01, "tensile_surface_stress_averaged_over_directions_N_per_m": 0.1, "outer_atoms_move_out_from_slab_middle_A": {"Ca": -0.17}}, "ground_state": {"method": "r²SCAN", "program": "dft", "energy_above_hull_meV_per_atom": 47, "magnetic_order": "none"}, "notes_on_the_results": {"notes": ["The remaining notes are on the crystal's structure and ground state.", "The crystal lies 47 meV per atom above another structure of this formula, one built by analogy with a form of Ca₂GeO₄, in space group Pnma."]}, "run_times": {"this_property": ["The learned potential PET-OMat, first guess at the structure, which DFT may not use (14 atoms): 12 s on 4 vCPUs (AMD EPYC).", "The learned potential PET-OMat, screening and relaxations of candidate slabs, 3 runs (at most 128 atoms): from 71 s (1 face) to 11 min (13 faces) on 16 vCPUs (AMD EPYC), summing to 15 min.", "r²SCAN relaxation in a fixed cell, 6 runs (9 k-points, cell with vacuum): from 10 s (28 atoms, 5 steps) to 22 s (70 atoms, 5 steps) on 16 vCPUs (AMD EPYC), summing to 89 s.", "r²SCAN single point, 5 runs (cell with vacuum): from 8 s (28 atoms, 12 k-points) to 55 s (70 atoms, 12 k-points) on 16 vCPUs, summing to 1.9 min.", "r²SCAN single point, 7 runs: from 12 s (14 atoms, 4×4×4 k-mesh) to 44 s (28 atoms, 16 k-points, cell with vacuum) on 4 vCPUs (Intel Xeon), summing to 2.7 min.", "r²SCAN single point with band energies, 3 runs (bands at 20 k-points, cell with vacuum): from 32 s (42 atoms, 12 k-points) to 1.8 min (42 atoms, 16 k-points) on 16 vCPUs (Intel Xeon), summing to 3.2 min.", "r²SCAN single point with band energies, 2 runs (14 atoms, bands at 1 k-point): 7 s (3×3×3 k-mesh) and 8 s (32 k-points) on 4 vCPUs (Intel Xeon).", "HSE06 single point with band energies (14 atoms, 3×3×3 k-mesh, bands at 2 k-points): 7 s on 16 vCPUs (AMD EPYC).", "HSE06 single point, 3 runs (4 k-points, cell with vacuum): from 9 s (28 atoms) to 68 s (42 atoms) on 16 vCPUs, summing to 95 s.", "Together these used 6.5 vCPU-hours.", "These runs were for 3 cuts of its faces together."]}}